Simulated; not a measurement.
{"formula": "ScMoN2", "space_group": "R-3m", "property": "plasma frequency and Fermi velocity", "method": {"name": "r²SCAN", "program": "The DFT code and BoltzTraP2 26.3.1", "known_error": "In our tests on 28 metals, its plasma frequencies missed the measured ones by 13% in the median and were mostly too high, most of all in the magnets Fe and FeSn, at 1.7 and 2.6 times the measured."}, "notes": ["BoltzTraP2 interpolated the bands from 706 irreducible k-points. The sums over the Fermi surface are at 300 K, without spin–orbit coupling, averaged over magnetic domains. The plasma frequency is Drude's, unscreened. All electrons are taken to have one mean free path λ, which isn't calculated. Correlations that make electrons heavier are left out.", "These are the figures of the magnetic order that is given, and can change much with that order."], "caution": "The crystal's structure or ground state is in some doubt; see the notes after the results.", "structure": {"cell": {"a": 3.079, "c": 15.408}, "sites": [["Sc", "3a", 0, 0, 0], ["Mo", "3b", 0, 0, 0.5], ["N", "6c", 0, 0, 0.2502]], "relaxed_in": "r²SCAN", "starting_structure": "a calculated one from the Alexandria database"}, "values": {"plasma_frequency_eV": 3.44, "rms_fermi_velocity_1e5_m_per_s": 4.67, "resistivity_times_mean_free_path_1e-16_ohm_m2": 20.8, "lowest_plasma_frequency_eV": 1.38, "highest_plasma_frequency_eV": 4.1, "resistivity_times_mean_free_path_along_best_axis_1e-16_ohm_m2": 14.8, "resistivity_times_mean_free_path_along_worst_axis_1e-16_ohm_m2": 115}, "ground_state": {"method": "r²SCAN", "program": "dft", "energy_above_hull_meV_per_atom": 64, "magnetic_order": "antiferromagnetic"}, "notes_on_the_results": {"notes": ["The plasma frequency is 4.10 eV in the ab plane and 1.38 along c, with a root mean square of 3.44. On their own k-mesh, these sums have 0.22 states per eV and atom at the Fermi level.", "The resistivity times λ is 14.8 × 10⁻¹⁶ Ω m² in the ab plane and 115 along c, with a harmonic mean of 20.8.", "The remaining notes are on the crystal's structure and ground state.", "Only some starts reach its moments, and DFT often gives such a metal moments that the real one lacks, so this one's may not be real."]}, "run_times": {"this_property": ["r²SCAN single point with band energies, 3 runs (8 atoms, 1,024 k-points, spin-polarised): from 21 s (bands at 320 k-points) to 29 s (bands at 706 k-points) on 16 vCPUs (AMD EPYC), summing to 72 s.", "BoltzTraP2, band interpolation and Boltzmann transport, 2 runs (8 atoms, 6 bands): 5 s (257 irreducible k-points) and 6 s (706 irreducible k-points) on 4 vCPUs (Intel Xeon).", "Together these used 20 vCPU-minutes."]}}